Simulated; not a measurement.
{"formula": "MoPd6Ag", "space_group": "P4/mmm", "property": "relaxed structure and formation energy", "method": {"name": "r²SCAN", "program": "dft", "known_error": "On alloys and other crystals with few anions or none in our tests, it missed measured formation enthalpies by 0.05 eV per atom and volumes by 1.5% on average. Its competing phases and elements may have used any of our builds. Put on one zero, their energies agreed within 0.13 meV per atom in nine of ten, but about one magnetic run in fifty ended in another state."}, "notes": ["A learned potential took the relaxation's first steps, and DFT finished it. No distortion of lower symmetry was looked for, except any that an order of spins or orbitals brings, so the crystal may be unstable against one.", "The hull is built from a list of measured and predicted phases of these elements, in the same method. Most of those were relaxed by a learned potential and then loosely by DFT, which in a few left the potential's cell as it was.", "In our tests the cohesive energies of 22 transition metals missed by 0.4 eV per atom on average, and a compound carries its elements' errors in proportion.", "The states at the Fermi level are averaged over about 0.1 eV.", "A label such as Pd1 counts that element's sites, in the structure's order.", "The formation energy is relative to bcc Mo, fcc Pd (ferromagnetic in r²SCAN, unlike the real metal; the moments lower that metal by about 10 meV per Pd atom) and fcc Ag.", "Our list of phases has no other structure of this formula, so none was compared."], "caution": "Some of these results are doubtful; see the notes after them.", "values": {"formation_energy_eV_per_atom": -0.079, "energy_above_hull_meV_per_atom": 8, "cohesive_energy_eV_per_atom": 4.22, "band_gap_eV": 0.0, "states_at_fermi_level_per_eV_per_atom": 0.55, "unenhanced_sommerfeld_coefficient_mJ_per_K2_per_mol_of_atoms": 1.3, "density_g_per_cm3": 11.55, "volume_Å3_per_atom": 15.14, "magnetic_order": "none", "dimensions_of_bonding": 3, "is_polar": false, "nearest_neighbours_Å": {"Mo–Pd": 2.71, "Pd–Pd": 2.71, "Pd–Ag": 2.78}, "neighbours": {"Mo": "12 Pd (8 at 2.71 and 4 at 2.78 Å) [cuboctahedron]", "Pd1": "8 Pd at 2.71 Å and 4 Mo at 2.78 Å [cuboctahedron]", "Pd2": "4 Ag at 2.78 Å and 8 Pd at 2.84 Å [cuboctahedron]", "Pd3": "2 Mo at 2.71 Å, 8 Pd (2 at 2.71, 4 at 2.78 and 2 at 2.84 Å) and 2 Ag at 2.84 Å [cuboctahedron]", "Ag": "12 Pd (4 at 2.78 and 8 at 2.84 Å) [cuboctahedron]"}, "shortest_distances_of_other_pairs_Å": {"Mo–Ag": 3.92, "Mo–Mo": 3.93, "Ag–Ag": 3.93}, "lowest_mixture_of_other_formulas": [{"formula": "MoPd8", "space_group": "I4/mmm", "share_of_atoms": 0.688, "formation_energy_eV_per_atom": -0.092, "structure_is_from": "Alexandria"}, {"formula": "PdAg3", "space_group": "P4/mmm", "share_of_atoms": 0.167, "formation_energy_eV_per_atom": -0.075, "structure_is_by_analogy": true}, {"formula": "MoPd2", "space_group": "Immm", "share_of_atoms": 0.146, "formation_energy_eV_per_atom": -0.079, "structure_is_from": "the Materials Project"}], "energy_above_that_mixture_meV_per_atom": 8}, "structure": {"cell": {"a": 3.932, "c": 7.836}, "sites": [["Mo", "1a", 0, 0, 0], ["Pd", "1c", 0.5, 0.5, 0], ["Pd", "1d", 0.5, 0.5, 0.5], ["Pd", "4i", 0, 0.5, 0.2379], ["Ag", "1b", 0, 0, 0.5]], "relaxed_in": "r²SCAN", "before_relaxation": {"source": "a calculated one from the Alexandria database", "space_group": "P4/mmm", "cell": {"a": 3.975, "c": 7.893}, "sites": [["Mo", "1a", 0, 0, 0], ["Pd", "1c", 0.5, 0.5, 0], ["Pd", "1d", 0.5, 0.5, 0.5], ["Pd", "4i", 0, 0.5, 0.238], ["Ag", "1b", 0, 0, 0.5]]}}, "notes_on_the_results": {"notes": ["No state is clearly lower than this one, of those found from eight collinear starts."]}, "run_times": {"relaxation_and_ground_state": ["The learned potential PET-MAD, first guess at the structure, which DFT may not use (8 atoms): 11 s on 4 vCPUs (AMD EPYC).", "r²SCAN single point, 13 runs: from 6 s (8 atoms, 294 k-points, light settings) to 40 s (16 atoms, 196 k-points, spin-polarised, light settings) on 4 vCPUs (AMD EPYC), summing to 3.4 min.", "r²SCAN single point, 4 runs (16 atoms, spin-polarised): from 14 s (192 k-points, light settings) to 36 s (392 k-points) on 16 vCPUs, summing to 1.8 min.", "r²SCAN relaxation (8 atoms, 294 k-points, 4 steps): 19 s on 4 vCPUs (AMD EPYC).", "r²SCAN single point with band energies (8 atoms, 384 k-points, bands at 186 k-points): 19 s on 4 vCPUs (AMD EPYC).", "Together these used 45 vCPU-minutes."]}}